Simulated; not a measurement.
{"formula": "AgCrHfS4", "space_group": "Imma", "property": "infrared spectrum", "method": {"name": "r²SCAN, from the harmonic vibrations at Γ and the Born charges, with those charges from Berry phases, and with the electronic permittivity in HSE06", "program": "dft", "known_error": "In our tests of r²SCAN on 200 measured infrared and Raman lines of 41 crystals, half of the frequencies were within 1.6% and nine in ten within 7%, soft ones worst, but no intensity was compared with a measurement; none of those tests was on a magnet."}, "notes": ["In our tests HSE06's electronic permittivity was 5% below the measured one in MnO, and 7 to 25% below PBEsol+U's in four oxides.", "By symmetry, the optical modes are 5Ag + 2B1g + 4B2g + 4B3g, seen in Raman spectra alone; 8B1u + 6B2u + 6B3u, seen in infrared spectra alone; and 4Au, seen in neither.", "Only a few kinds of bond are examined in naming a mode's motion, so it may also stretch others.", "The lines are at their harmonic, transverse frequencies. Stability away from Γ wasn't calculated. Intensities are areas, averaged over directions and for a mole of the formula as it's written. A relative one has the largest as 100, and is null where symmetry forbids the line. Brackets give the direction of the field that is absorbed. Only the main shares of the kinetic energy are given.", "The values leave out spin–orbit coupling.", "The remaining notes are on the crystal's structure and ground state.", "r²SCAN can choose the wrong magnetic order, or give one to a crystal that really has none."], "caution": "Some of these results are doubtful; see the notes after them.", "structure": {"cell": {"a": 7.366, "b": 7.474, "c": 10.364}, "sites": [["Ag", "4e", 0, 0.25, 0.6372], ["Cr", "4c", 0.25, 0.25, 0.25], ["Hf", "4a", 0, 0, 0], ["S", "8h", 0, 0.0351, 0.2439], ["S", "8i", 0.235, 0.25, 0.0131]], "relaxed_in": "r²SCAN", "starting_structure": "a calculated one from the Materials Project"}, "values": {"infrared_active_lines": 20, "strongest_line_cm-1": 155, "its_intensity_km_per_mol": 472, "total_intensity_km_per_mol": 2877, "highest_polar_longitudinal_frequency_cm-1": 368, "lines": [{"frequency_cm-1": 49, "symmetry": "Au", "relative_intensity": null, "raman_active": false, "kinetic_energy": "Hf 93%"}, {"frequency_cm-1": 51, "symmetry": "B2u (∥ b)", "relative_intensity": 16, "raman_active": false, "kinetic_energy": "Hf 47%, Ag 38%"}, {"frequency_cm-1": 60, "symmetry": "B2u (∥ b)", "relative_intensity": 0, "raman_active": false, "kinetic_energy": "Hf 81%"}, {"frequency_cm-1": 74, "symmetry": "B3u (∥ a)", "relative_intensity": 2, "raman_active": false, "kinetic_energy": "Ag 60%, S 22%"}, {"frequency_cm-1": 75, "symmetry": "B1u (∥ c)", "relative_intensity": 2, "raman_active": false, "kinetic_energy": "Ag 60%, Hf 29%"}, {"frequency_cm-1": 78, "symmetry": "Ag", "relative_intensity": null, "raman_active": true, "kinetic_energy": "Ag 96%"}, {"frequency_cm-1": 80, "symmetry": "B2g", "relative_intensity": null, "raman_active": true, "kinetic_energy": "Ag 97%"}, {"frequency_cm-1": 87, "symmetry": "B3g", "relative_intensity": null, "raman_active": true, "kinetic_energy": "Ag 93%"}, {"frequency_cm-1": 93, "symmetry": "B3u (∥ a)", "relative_intensity": 7, "raman_active": false, "kinetic_energy": "S 37%, Cr 36%, Hf 27%"}, {"frequency_cm-1": 107, "symmetry": "B1u (∥ c)", "relative_intensity": 18, "raman_active": false, "kinetic_energy": "Hf 59%, Cr 23%, S 18%"}, {"frequency_cm-1": 139, "symmetry": "Au", "relative_intensity": null, "raman_active": false, "kinetic_energy": "S 50%, Cr 47%"}, {"frequency_cm-1": 152, "symmetry": "B1u (∥ c)", "relative_intensity": 57, "raman_active": false, "kinetic_energy": "Hf 58%, S 22%"}, {"frequency_cm-1": 155, "symmetry": "B2u (∥ b)", "relative_intensity": 100, "raman_active": false, "kinetic_energy": "S 36%, Ag 29%, Hf 18%"}, {"frequency_cm-1": 169, "symmetry": "B3u (∥ a)", "relative_intensity": 7, "raman_active": false, "kinetic_energy": "S 41%, Cr 24%, Hf 20%"}, {"frequency_cm-1": 210, "symmetry": "B2u (∥ b)", "relative_intensity": 43, "raman_active": false, "kinetic_energy": "S 78%"}, {"frequency_cm-1": 215, "symmetry": "B2g", "relative_intensity": null, "raman_active": true, "kinetic_energy": "S 99%", "motion": "stretches Cr–S"}, {"frequency_cm-1": 228, "symmetry": "B1g", "relative_intensity": null, "raman_active": true, "kinetic_energy": "S 100%", "motion": "stretches Cr–S"}, {"frequency_cm-1": 234, "symmetry": "B1u (∥ c)", "relative_intensity": 13, "raman_active": false, "kinetic_energy": "Cr 50%, S 43%"}, {"frequency_cm-1": 238, "symmetry": "B3u (∥ a)", "relative_intensity": 73, "raman_active": false, "kinetic_energy": "S 51%, Cr 46%", "motion": "stretches Cr–S"}, {"frequency_cm-1": 243, "symmetry": "Ag", "relative_intensity": null, "raman_active": true, "kinetic_energy": "S 99%", "motion": "stretches Cr–S"}, {"frequency_cm-1": 247, "symmetry": "B3g", "relative_intensity": null, "raman_active": true, "kinetic_energy": "S 98%"}, {"frequency_cm-1": 255, "symmetry": "B1g", "relative_intensity": null, "raman_active": true, "kinetic_energy": "S 100%"}, {"frequency_cm-1": 256, "symmetry": "Au", "relative_intensity": null, "raman_active": false, "kinetic_energy": "S 60%, Cr 37%", "motion": "stretches Cr–S"}, {"frequency_cm-1": 261, "symmetry": "B2u (∥ b)", "relative_intensity": 56, "raman_active": false, "kinetic_energy": "S 66%, Cr 31%"}, {"frequency_cm-1": 265, "symmetry": "B1u (∥ c)", "relative_intensity": 37, "raman_active": false, "kinetic_energy": "S 51%, Cr 48%", "motion": "stretches Cr–S"}, {"frequency_cm-1": 271, "symmetry": "B1u (∥ c)", "relative_intensity": 50, "raman_active": false, "kinetic_energy": "S 70%, Cr 28%", "motion": "stretches Cr–S"}, {"frequency_cm-1": 272, "symmetry": "Au", "relative_intensity": null, "raman_active": false, "kinetic_energy": "S 83%, Cr 15%", "motion": "stretches Cr–S"}, {"frequency_cm-1": 272, "symmetry": "B2g", "relative_intensity": null, "raman_active": true, "kinetic_energy": "S 100%"}, {"frequency_cm-1": 273, "symmetry": "B3u (∥ a)", "relative_intensity": 80, "raman_active": false, "kinetic_energy": "Cr 52%, S 48%", "motion": "stretches Cr–S"}, {"frequency_cm-1": 290, "symmetry": "Ag", "relative_intensity": null, "raman_active": true, "kinetic_energy": "S 100%"}, {"frequency_cm-1": 292, "symmetry": "B3g", "relative_intensity": null, "raman_active": true, "kinetic_energy": "S 97%"}, {"frequency_cm-1": 319, "symmetry": "B2g", "relative_intensity": null, "raman_active": true, "kinetic_energy": "S 98%", "motion": "stretches Ag–S"}, {"frequency_cm-1": 327, "symmetry": "B3u (∥ a)", "relative_intensity": 23, "raman_active": false, "kinetic_energy": "S 73%, Cr 18%", "motion": "stretches Ag–S and Cr–S"}, {"frequency_cm-1": 330, "symmetry": "Ag", "relative_intensity": null, "raman_active": true, "kinetic_energy": "S 98%", "motion": "stretches Ag–S"}, {"frequency_cm-1": 345, "symmetry": "B1u (∥ c)", "relative_intensity": 16, "raman_active": false, "kinetic_energy": "S 70%, Cr 25%", "motion": "stretches Cr–S and Ag–S"}, {"frequency_cm-1": 351, "symmetry": "B3g", "relative_intensity": null, "raman_active": true, "kinetic_energy": "S 98%"}, {"frequency_cm-1": 352, "symmetry": "B2u (∥ b)", "relative_intensity": 10, "raman_active": false, "kinetic_energy": "S 71%, Cr 24%", "motion": "stretches Cr–S and Ag–S"}, {"frequency_cm-1": 367, "symmetry": "B1u (∥ c)", "relative_intensity": 1, "raman_active": false, "kinetic_energy": "S 93%", "motion": "stretches Ag–S"}, {"frequency_cm-1": 381, "symmetry": "Ag", "relative_intensity": null, "raman_active": true, "kinetic_energy": "S 100%", "motion": "stretches Ag–S"}]}, "ground_state": {"method": "r²SCAN", "program": "dft", "energy_above_hull_meV_per_atom": 3, "magnetic_order": "antiferromagnetic"}, "notes_on_the_results": {"notes": ["The second strongest line, at 273 cm⁻¹, is 80% as strong as the strongest, so a small error could make them change places.", "The Born charges, as means over directions and each element's atoms, are 0.91 for Ag, 2.21 for Cr, 5.65 for Hf and −2.19 for S. A line's dipole needn't follow from the mean Born charges, since their principal values run from 1.21 to 4.03 for Cr, from 4.09 to 8.54 for Hf and from −2.99 to −1.23 for S.", "The remaining notes are on the crystal's structure and ground state.", "The crystal's relaxation began in space group I2_12_12_1 with 14 atoms in the primitive cell, and ended within 0.03 Å of the higher symmetry of space group Imma.", "Learned potentials relaxed some other structures of this formula and put them higher, and DFT didn't calculate them, so one may still be lower.", "Without a U, the gap in r²SCAN of a compound with moments on an open d shell can be several times too narrow."]}, "run_times": {"this_property": ["r²SCAN finite-difference Γ-point phonons with their ground state (28 atoms, 36 k-points, spin-polarised): 20 min on 16 vCPUs (Intel Xeon).", "r²SCAN single point with Berry-phase polarisation, 16 runs (28 atoms, 100 k-points, spin-polarised): 46 s to 3.1 min each on 16 vCPUs, summing to 29 min.", "HSE06 single point (28 atoms, 3×3×3 k-mesh, spin-polarised): 4.3 min on 16 vCPUs (Intel Xeon).", "HSE06 DFPT permittivity and Born charges with their ground state (28 atoms, 3×3×3 k-mesh, further k-points of its own for the field's response, spin-polarised): 69 min on 32 vCPUs (AMD EPYC).", "Together these used 51 vCPU-hours."]}}